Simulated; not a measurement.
{"formula": "CaF2", "space_group": "Pnma", "property": "point defect", "of": {"defect": "interstitial F"}, "method": {"name": "HSE06 supercell at one k-point, with the atoms held where r²SCAN left them after a search in PBEsol, and corrected for its size", "program": "VASP 6.6.1, with our DFT code for the band gap and the permittivities, and pydefect 0.10.1 for the correction", "known_error": "This sort of defect wasn't checked systematically, but donors' levels deeper than 0.1 eV were 0.3 eV from measured ones on average, and anion vacancies' 0.5 eV."}, "notes": ["Charges from +1 to −1 were calculated, in a supercell of 72 atoms whose images lie 9.8 Å apart. There, at one mean-value k-point, away from Γ, VASP relaxed 13 defect structures with PBEsol, and then, with r²SCAN, the best at each charge that the defect held. A relaxation stops, often at its first step in the second functional, once it is predicted to gain under 4 meV more in the first or 8 meV in the second, and that gain is counted. One that runs out of steps may have up to 50 meV left. The size correction (after Kumagai and Oba) uses a static permittivity of 10.0 to 11.6 by axis.", "Each charge's spin was chosen at a k-point that splits degenerate levels, and in PBEsol unless another came close there, so a higher one may be the true one. Only its likeliest places were calculated, so a lower one may have been missed. Only the nearest neighbours are listed, so longer bonds may be left out.", "The remaining notes are on the crystal's structure and ground state.", "A real form can lie above another if it is made at high pressure or temperature. DFT can also misrank two forms, as r²SCAN puts rutile above anatase, and hcp Co above bcc.", "The gap of a halide in r²SCAN is typically 25 to 35% too narrow, by our tests."], "caution": "Some of these results are doubtful; see the notes after them.", "values": {"host_band_gap_eV": 10.02, "stable_charges": [1, 0, -1], "transition_levels": [{"charges": "+1/0", "above_valence_band_eV": 0.95, "below_conduction_band_eV": 9.07}, {"charges": "0/-1", "above_valence_band_eV": 2.53, "below_conduction_band_eV": 7.49}]}, "structure": {"cell": {"a": 5.927, "b": 3.563, "c": 6.972}, "sites": [["Ca", "4c", 0.2492, 0.25, 0.111], ["F", "4c", 0.3573, 0.25, 0.426], ["F", "4c", 0.479, 0.25, 0.8355]], "relaxed_in": "r²SCAN", "starting_structure": "a calculated one from the Materials Project"}, "ground_state": {"method": "r²SCAN", "program": "our DFT code", "energy_above_hull_meV_per_atom": 35, "magnetic_order": "none"}, "notes_on_the_results": {"notes": ["VASP then ran HSE06 on three of the defect's structures and on the perfect cell, with the atoms held. Those are the states that were stable in r²SCAN or might become so, and the hybrid hasn't tested any other charge. The valence-band top is the perfect cell's highest level, moved by r²SCAN's step from its k-point to the true top, and the gap of 10.0 eV is HSE06's by our DFT code.", "As the Fermi level rises through the gap, the defect's charge goes from +1 to 0, then −1. (+1/0) lies 0.95 eV above the valence-band top and 9.07 eV below the conduction-band bottom. (0/−1) lies 2.53 eV above the valence-band top and 7.49 eV below the conduction-band bottom.", "Counting from the valence-band top, the study from r²SCAN's energies, in the same gap, has (+1/0) at 1.41 eV; (0/−1) at 2.64 eV.", "At a charge of −1, it has 4 Ca at 2.11 to 2.34 Å and 4 F at 2.20 to 2.37 Å. At a charge of 0, with one unpaired electron and 91% of the atoms' spin on two F, it has 1 F at 1.83 Å, and one F atom has moved 0.9 Å away from it. At a charge of +1, it has 2 F at 1.66 to 1.92 Å, and one F atom has moved 0.8 Å away from it.", "At a charge of +1, HSE06 leaves a force of 1.5 eV/Å, net of any in the perfect cell, on an atom, so that state might gain up to some tenths of an eV by relaxing.", "In the study in r²SCAN, the last hole at a charge of +1 is bound hardly more deeply, if at all, than one that traps itself in the perfect crystal, which gains 1.85 eV with its self-interaction avoided. So it may belong or pass to the host, and that charge may not be stable. HSE06 often makes so wide a gap too narrow, by a few tenths of an eV or, in the widest, by over 2 eV, so levels may lie further from one edge or both than is given, and one just inside the true gap may be missed.", "The remaining notes are on the crystal's structure and ground state.", "The crystal lies 35 meV per atom above another structure of this formula, a measured one (COD 2300449) in space group Fm-3m."]}, "run_times": {"this_property": ["Our DFT code, r²SCAN single point (12 atoms, 60 k-points): 6 s on 4 vCPUs (AMD EPYC).", "Our DFT code, HSE06 single point (12 atoms, 32 k-points): 14 s on 16 vCPUs (AMD EPYC).", "Our DFT code, r²SCAN single point with band energies (12 atoms, 160 k-points, bands at 4 k-points): 9 s on 4 vCPUs (AMD EPYC).", "Our DFT code, r²SCAN DFPT Γ-point phonons, permittivity and Born charges with their ground state (12 atoms, 60 k-points, further k-points of its own for the field's response): 15 s on 16 vCPUs (AMD EPYC).", "pydefect, finite-size charge corrections, 15 runs: 2 to 4 s each on 4 vCPUs, summing to 33 s.", "Its runs, timed or not, include those on the perfect crystal, and the semilocal search for the defect's structures."]}}